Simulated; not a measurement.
{"formula": "Cu2ZnSiS4", "space_group": "Pmn2_1", "property": "Seebeck coefficient against doping and temperature", "of": {"carriers": "electrons"}, "method": {"name": "Boltzmann equation at a constant relaxation time, on HSE06's bands with spin–orbit coupling, as our own script fitted them to its levels and r²SCAN's", "program": "The DFT code and BoltzTraP2 26.3.1", "known_error": "In our only tests with gaps over 1 eV in r²SCAN, on three oxides and TiCoSb, whose gaps reach 2.2 eV, it fell short of all 14 measured coefficients, typically by a third."}, "notes": ["BoltzTraP2 interpolated the bands from 137 k-points that symmetry leaves distinct, and misses further points near the edges by about 1 meV.", "Each mass is that of one parabolic band with as many electrons and the same conductivity or Seebeck coefficient.", "The values without an axis are for grains of all orientations side by side.", "While one sign of carrier conducts, the coefficient depends on how the relaxation time changes with energy, and not on its length. The second set of values has scattering in proportion to the density of states, which in doped crystals missed measurements by more, nearly always falling short, and sometimes had the wrong sign.", "Doping only moves the Fermi level in the static crystal's bands, which is crude at 10²¹ per cm³. Phonon drag and polarons are left out, and whether the crystal can be so doped or so heated isn't calculated.", "The remaining notes are on the crystal's structure and ground state.", "r²SCAN puts Cu's and Ag's filled d levels too high, so such a compound's gap is typically 0.6 to 1.1 eV too narrow, and can close."], "caution": "Some of these results are doubtful; see the notes after them.", "structure": {"cell": {"a": 7.311, "b": 6.411, "c": 6.116}, "sites": [["Cu", "4b", 0.248, 0.1718, 0], ["Zn", "2a", 0, 0.3482, 0.4907], ["Si", "2a", 0, 0.6703, 0.9897], ["S", "2a", 0, 0.3554, 0.8739], ["S", "2a", 0, 0.6803, 0.3405], ["S", "4b", 0.2371, 0.8341, 0.8712]], "relaxed_in": "r²SCAN", "starting_structure": "a measured one from the Crystallography Open Database"}, "values": {"net_doping_per_cm3": [1e+18, 1e+19, 1e+20, 1e+21], "seebeck_coefficient_microvolt_per_K": {"300 K": [-324, -146, -58, -44], "600 K": [-431, -244, -129, -81], "900 K": [-533, -342, -198, -111]}, "seebeck_coefficient_with_scattering_by_density_of_states_microvolt_per_K": {"300 K": [-272, -102, 14, -8], "600 K": [-359, -170, -15, 1], "900 K": [-420, -226, -56, 5]}, "seebeck_coefficient_by_axis_microvolt_per_K": {"a": {"300 K": [-328, -150, -67, -50], "600 K": [-444, -257, -148, -93], "900 K": [-558, -368, -225, -125]}, "b": {"300 K": [-322, -143, -50, -25], "600 K": [-422, -233, -107, -49], "900 K": [-506, -314, -162, -72]}, "c": {"300 K": [-321, -142, -49, -37], "600 K": [-420, -231, -107, -63], "900 K": [-507, -315, -168, -89]}}, "conductivity_over_relaxation_time_1e18_per_ohm_m_s": {"300 K": [0.1, 1.0, 8.2, 50], "600 K": [0.094, 0.92, 7.6, 47], "900 K": [0.079, 0.78, 6.6, 44]}, "conductivity_over_relaxation_time_by_axis_1e18_per_ohm_m_s": {"a": {"300 K": [0.14, 1.3, 12, 99], "600 K": [0.13, 1.3, 12, 95], "900 K": [0.12, 1.2, 11, 90]}, "b": {"300 K": [0.08, 0.77, 5.8, 23], "600 K": [0.07, 0.68, 5.1, 21], "900 K": [0.055, 0.53, 4.1, 19]}, "c": {"300 K": [0.094, 0.9, 6.5, 29], "600 K": [0.081, 0.78, 5.7, 26], "900 K": [0.063, 0.61, 4.7, 24]}}, "fermi_level_above_the_conduction_band_bottom_eV": {"300 K": [-0.03, 0.05, 0.24, 0.48], "600 K": [-0.12, 0.01, 0.21, 0.46], "900 K": [-0.25, -0.07, 0.15, 0.44]}, "conductivity_mass_in_electron_masses": {"300 K": [0.27, 0.28, 0.34, 0.56], "600 K": [0.3, 0.31, 0.37, 0.59], "900 K": [0.36, 0.36, 0.42, 0.64]}, "seebeck_mass_in_electron_masses": {"300 K": [0.27, 0.27, 0.42, 1.5], "600 K": [0.31, 0.32, 0.53, 1.4], "900 K": [0.45, 0.47, 0.68, 1.4]}, "highest_power_factor_over_relaxation_time_1e10_W_per_m_K2_s": {"300 K": 10, "600 K": 31, "900 K": 55}, "doping_at_that_power_factor_per_cm3": {"300 K": 7e+20, "600 K": 9e+20, "900 K": 1e+21}, "seebeck_coefficient_at_that_power_factor_microvolt_per_K": {"300 K": -51, "600 K": -86, "900 K": -111}, "with_a_coefficient_of_at_least_100_microvolt_per_K": {"highest_power_factor_over_relaxation_time_1e10_W_per_m_K2_s": {"300 K": 2.1, "600 K": 29}, "doping_at_that_power_factor_per_cm3": {"300 K": 1e+19, "600 K": 5e+20}, "seebeck_coefficient_at_that_power_factor_microvolt_per_K": {"300 K": -128, "600 K": -101}}, "gap_of_these_bands_eV": 2.67}, "ground_state": {"method": "r²SCAN", "program": "dft", "energy_above_hull_meV_per_atom": 0, "magnetic_order": "none"}, "notes_on_the_results": {"notes": ["The bands are r²SCAN's, corrected by a fit to HSE06's own levels at 38 k-points. Near the edges the fit misses a point that is left out of it by about 2 meV, on average.", "The bands have a gap of 2.67 eV, against a gap of 1.79 eV in r²SCAN with spin–orbit coupling.", "Within 0.3 eV of their bottom, the conduction bands have minima at Γ (one valley) and at a point near k = (0, 0, 0.38) (2 valleys, 0.26 eV higher). Here k is in the reciprocal axes of the conventional cell. Valleys with a barrier of under 15 meV between them count as one.", "The highest power factor is sought among the dopings of 10¹⁷ to 10²¹ per cm³ that give the coefficient the carriers' own sign, and leave the Fermi level within 0.5 eV of the gap. At 900 K it is still rising at one of those limits. At 300 and 600 K its coefficient is under 100 μV/K in size, so the carriers' own conduction of heat would leave a poor thermoelectric."]}, "run_times": {"this_property": ["r²SCAN+SOC single point with band energies, 6 runs (16 atoms, 36 k-points): from 24 s (bands at 3 k-points) to 4.7 min (bands at 95 k-points) on 16 vCPUs (AMD EPYC), summing to 7.6 min.", "Gaussian-process model of a hybrid's correction to the bands, 3 runs: 1 to 2 s each on 4 vCPUs (Intel Xeon), summing to 5 s.", "HSE06+SOC single point with band energies, 4 runs (16 atoms, 3×3×3 k-mesh, light settings): from 4.7 min (bands at 6 k-points) to 20 min (bands at 9 k-points) on 32 vCPUs, summing to 37 min.", "BoltzTraP2, band interpolation and Boltzmann transport (16 atoms, 24 bands, 137 irreducible k-points): 5 s on 4 vCPUs (Intel Xeon).", "BoltzTraP2, band interpolation and search for valleys (16 atoms, 24 bands, 137 irreducible k-points): 3 s on 4 vCPUs (Intel Xeon).", "Together these used 22 vCPU-hours."]}}